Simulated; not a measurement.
{"formula": "C17H14O3", "space_group": "Cmc2_1", "property": "band gap under pressure", "method": {"name": "r²SCAN+rVV10, from cells of slightly less and more volume with the shape and atoms relaxed, at 0 K", "program": "dft", "known_error": "In our tests of r²SCAN on nine mostly stiff crystals without moments, the gap's dE/d ln V was on average 1.0 eV from the measured one and its dE/dP 7 meV per GPa, though a soft crystal's error per GPa can be many times that."}, "notes": ["Its molecules, chains or layers are only weakly bound to one another, so the modulus, and any slope per GPa, is rough.", "The remaining notes are on the crystal's structure and ground state.", "In a crystal of molecules, the gap in r²SCAN+rVV10 was typically 35 to 45% narrower than by G₀W₀ in our tests."], "values": {"gap_slope_with_pressure_meV_per_GPa": -110, "gap_slope_with_log_volume_eV": 1.31, "least_direct_gap_slope_with_log_volume_eV": 1.05, "hydrostatic_bulk_modulus_GPa": 11.9}, "structure": {"cell": {"a": 29.46, "b": 5.97, "c": 6.826}, "sites": [["C", "4a", 0, 0.0192, 0], ["C", "8b", 0.0401, 0.3402, 0.419], ["C", "8b", 0.0423, 0.1214, 0.4911], ["C", "8b", 0.0786, 0.471, 0.3938], ["C", "8b", 0.0849, 0.0383, 0.5394], ["C", "8b", 0.1206, 0.385, 0.4434], ["C", "8b", 0.1243, 0.1666, 0.5157], ["C", "8b", 0.1691, 0.0642, 0.5588], ["C", "8b", 0.2097, 0.2161, 0.5681], ["H", "4a", 0, 0.1257, 0.1297], ["H", "4a", 0, 0.1375, 0.8766], ["H", "8b", 0.0751, 0.3619, 0.8339], ["H", "8b", 0.0884, 0.1308, 0.0954], ["H", "8b", 0.1503, 0.4896, 0.4251], ["H", "8b", 0.203, 0.3633, 0.6585], ["H", "8b", 0.2177, 0.2758, 0.4205], ["H", "8b", 0.2388, 0.1249, 0.6242], ["O", "4a", 0, 0.4392, 0.3653], ["O", "8b", 0.1729, 0.1382, 0.0831]], "relaxed_in": "r²SCAN+rVV10", "starting_structure": "a measured one from the Crystallography Open Database"}, "ground_state": {"method": "r²SCAN+rVV10", "program": "dft", "energy_above_hull_meV_per_atom": 186, "band_gap_eV": 2.9, "magnetic_order": "none"}, "notes_on_the_results": {"notes": ["With 2% less and more volume (steps of 0.02 in ln V), and the shape and atoms relaxed, the pressure changes by +0.26 and −0.21 GPa, which is a bulk modulus of 11.9 GPa. Each 1% of volume changes a by 0.27%, b by 0.21% and c by 0.53%.", "The r²SCAN+rVV10 gap changes by −27 meV when squeezed and by +26 meV when stretched, so dE/d ln V is 1.31 eV and dE/dP is −109.7 meV per GPa.", "The least direct gap changes by −21 meV when squeezed and by +21 meV when stretched, so its dE/d ln V is 1.05 eV and its dE/dP is −88.2 meV per GPa.", "The remaining notes are on the crystal's structure and ground state.", "Its volume ends 8% smaller than in the measured structure from which it began. The calculation leaves out thermal and zero-point expansion."]}, "run_times": {"this_property": ["r²SCAN+rVV10 relaxation in a fixed cell, 8 runs (68 atoms, 80 k-points): from 37 s (1 step) to 3.0 min (9 steps) on 16 vCPUs (Intel Xeon), summing to 15 min.", "r²SCAN+rVV10 single point with band energies, 3 runs (68 atoms, 20 k-points): from 21 s (bands at 28 k-points) to 32 s (bands at 29 k-points) on 16 vCPUs (Intel Xeon), summing to 77 s.", "Together these used 4.4 vCPU-hours."]}}